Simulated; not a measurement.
{"formula": "SrCrSi4O10", "space_group": "P4/ncc", "property": "altermagnetism and spin splitting", "method": {"name": "r²SCAN+U (U = 1 eV on Cr)", "program": "dft", "known_error": "Its classing of a given order agreed with a second analysis for all 137 antiferromagnets in our tests, so it is as sure as the calculated order and structure."}, "notes": ["These values belong to the calculated collinear order, which may well not be the real one, and another order would have others.", "The remaining notes are on the crystal's structure and ground state.", "In our tests on oxides, the gap in r²SCAN with a U missed measured ones by 0.5 eV on average, and was about as often too wide as too narrow.", "r²SCAN+U can choose the wrong magnetic order, or give one to a crystal that really has none."], "caution": "Some of these results are doubtful; see the notes after them.", "values": {"is_altermagnet": false, "largest_spin_moment_within_a_sphere_μB": 3.01, "best_other_order_less_best_altermagnet_meV_per_magnetic_atom": -0.1}, "structure": {"origin_choice": 2, "cell": {"a": 7.469, "c": 15.612}, "sites": [["Sr", "4b", 0.75, 0.25, 0], ["Cr", "4c", 0.25, 0.25, 0.0859], ["Si", "16g", 0.0089, 0.0731, 0.3494], ["O", "8f", 0.5365, 0.4635, 0.25], ["O", "16g", 0.0018, 0.2114, 0.8685], ["O", "16g", 0.0105, 0.1318, 0.0858]], "relaxed_in": "r²SCAN+U (U = 1 eV on Cr)", "starting_structure": "a measured one from the Crystallography Open Database"}, "ground_state": {"method": "r²SCAN+U", "program": "dft", "energy_above_hull_meV_per_atom": 3, "magnetic_order": "antiferromagnetic", "kind_of_order_is_decided_in_this_method": false}, "notes_on_the_results": {"notes": ["In the calculated order, spins are opposed in all of the Cr–Cr pairs at 5.92 Å and in all at 7.36 Å. The real crystal's pattern can be another.", "It isn't an altermagnet, since an inversion takes one spin's atoms to the other's, which makes the two spins' bands the same at every k-point. Of the orders that were searched, the best altermagnet lies within 0.5 meV per Cr of it, which is too close to rank. That compares the best order of each sort on the structure and k-points of the search's rougher runs, and so leaves out what each gains by relaxing.", "The remaining notes are on the crystal's structure and ground state.", "The lowest calculated mixture of competing phases rests on the fitted energy of Cr, with which that metal's compounds are usually off by 0.1 eV for each of its atoms, and seldom by over 0.3. Alloys and other metal-rich compounds of Cr are left out in r²SCAN+U, and one of them might lower the mixture.", "The magnetic order is undecided, since the lowest states are too close to rank with confidence.", "The gap depends on the order: in r²SCAN+U and on the same k-points, another state, with a net moment of 2.0 μB per formula unit, has a gap that is 0.13 eV narrower."]}}